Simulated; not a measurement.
{"material": "amorphous Ta₈₇Te₁₃ oxide", "nominal_atomic_percent": {"O": 70.89, "Ta": 25.33, "Te": 3.78}, "how_its_cells_were_made": "The learned potential PET-MAD-S 1.6 cooled 6 melts of about 102 atoms (starting temperature 4000 to 4500 K) at 88 to 99 K/ps, with its pressure corrected to DFT's, to 45% of their starting temperature, and then to 300 K in a few ps. VASP, in r²SCAN+rVV10 without spin, then relaxed each glass's atoms and volume at 0 K. Springs kept the hot anions from pairing. So fast a quench leaves more disorder than a real glass has, and the composition may really crystallise or unmix.", "cell": "Number 1 of 6. One cell's values scatter about the glass's.", "atoms_in_the_cell": {"O": 73, "Ta": 26, "Te": 4}, "structure": {"method": "A learned potential's quench, last relaxed in r²SCAN+rVV10 by our DFT code.", "cubic_cell_side_angstrom": 11.556, "positions_angstrom": {"O": [[3.06, 7.88, 6.86], [3.82, 10.17, 2.84], [2.42, 0.1, 4.7], [0.03, 7.54, 7.96], [7.5, 0.4, 0.21], [6.74, 2.83, 1.08], [2.86, 2.19, 6.07], [1.4, 5.75, 5.86], [9.97, 8.44, 9.75], [9.65, 0.6, 7.34], [1.42, 5.04, 9.19], [5.98, 4.67, 3.23], [1.66, 5.45, 1.25], [1.49, 8.2, 3.1], [5.83, 7.34, 10.28], [7.21, 2.39, 3.7], [6.65, 11.5, 7.61], [5.95, 5.29, 8.72], [7.7, 4.37, 10.56], [9.23, 4.09, 4.55], [1.91, 7.13, 10.52], [3.85, 0.81, 8.08], [2.89, 10.76, 0.0], [3.94, 6.47, 2.46], [9.44, 0.69, 2.19], [9.3, 2.08, 11.34], [4.93, 0.83, 1.67], [8.35, 10.88, 4.46], [0.82, 9.63, 10.17], [5.68, 8.58, 7.85], [4.04, 10.43, 6.25], [3.6, 4.53, 6.97], [2.67, 2.18, 11.03], [3.63, 5.02, 4.4], [9.16, 9.5, 7.38], [6.31, 9.27, 5.23], [6.55, 7.5, 3.31], [3.78, 9.16, 9.47], [7.53, 9.73, 9.46], [4.49, 1.86, 3.87], [0.55, 3.4, 6.25], [3.14, 8.35, 0.85], [11.06, 10.26, 3.61], [5.5, 6.36, 5.92], [2.08, 1.03, 2.02], [0.58, 3.64, 11.03], [5.64, 9.33, 0.17], [5.65, 2.32, 10.23], [9.27, 9.84, 0.53], [11.49, 0.32, 0.46], [0.8, 0.81, 7.08], [5.74, 2.76, 7.47], [11.22, 2.68, 8.75], [0.34, 8.38, 5.32], [1.18, 0.61, 9.7], [7.69, 1.38, 9.25], [9.5, 6.67, 6.33], [5.45, 11.24, 10.17], [1.75, 3.65, 3.7], [10.8, 6.36, 11.18], [6.7, 10.29, 2.29], [6.96, 4.38, 5.84], [4.13, 7.95, 4.44], [10.33, 1.56, 5.0], [8.33, 6.69, 8.69], [9.28, 3.33, 7.0], [10.64, 6.38, 3.85], [9.64, 11.33, 9.91], [10.91, 8.1, 1.6], [1.92, 10.27, 7.68], [9.09, 8.45, 3.75], [8.19, 7.06, 11.51], [4.0, 3.59, 1.81]], "Ta": [[9.74, 8.08, 0.01], [5.28, 6.25, 4.01], [7.35, 9.29, 3.71], [5.9, 11.13, 0.62], [9.69, 7.84, 7.93], [8.4, 11.22, 8.4], [0.89, 5.6, 11.03], [2.82, 4.73, 2.57], [9.88, 0.14, 3.87], [9.64, 0.23, 0.23], [5.75, 9.21, 9.74], [4.73, 8.74, 6.28], [1.81, 0.7, 0.09], [5.74, 2.81, 2.65], [10.81, 2.2, 6.96], [7.49, 2.52, 10.91], [7.22, 6.13, 10.03], [3.41, 0.47, 3.16], [1.29, 7.4, 6.55], [2.49, 8.93, 10.72], [3.24, 8.36, 2.7], [2.67, 0.3, 6.64], [5.44, 4.63, 7.1], [2.26, 3.9, 5.58], [11.06, 8.31, 3.45], [5.62, 1.23, 8.67]], "Te": [[0.38, 10.82, 8.64], [8.04, 2.84, 5.53], [8.98, 5.99, 4.63], [1.45, 3.1, 9.4]]}}, "density": {"method": "The volume that VASP's r²SCAN+rVV10 gave after the learned potential's quench.", "known_error": "It was 4% from the measured density (root mean square) in 45 oxide glasses and dense films.", "g_per_cm3": 6.87}, "thermal_conductivity": {"method": "Calculated by the harmonic theory of Allen and Feldman, in r²SCAN+rVV10 without spin, by our plane-wave PAW DFT code. That relaxed the cell's atoms again at its volume, to 0.003 eV/Å, and found its force constants by perturbation theory, at 500 eV and Γ. They were interpolated to 4×4×4 wavevectors, with the long-ranged forces of the Born charges. A mode's diffusivity sums its couplings to the others by the heat flux, and we gave that sum's delta function a Gaussian's standard deviation of 1 meV, which is four spacings of the lower half of the modes. The modes have Bose–Einstein statistics, and the structure is frozen at every temperature. Anharmonicity, the long free paths of sound waves, any electrons' heat and a film's interfaces are left out.", "known_error": "It usually reads low, and it failed its check on films. For about 55 bulk oxide glasses at room temperature, it gave a median 0.8 of the measured value, and 0.65 to 1.1 for eight in ten. About a quarter of those were measured as diffusivities, which we multiplied by our own heat capacities. For 19 oxide and nitride films the median was 0.8 too, but that range was 0.5 to 1.6, and it predicted the changes between one laboratory's films no better than assuming none. In–Zn and In–Ga–Zn oxides read 0.45 to 0.75, and no oxide of Hf or Zr could be checked. Other temperatures are nearly unchecked, and the cold values can be much lower still, as Si₃N₄'s was at 100 K.", "at_300_k_w_per_m_k": 0.606, "along_x_y_and_z_at_300_k_w_per_m_k": [0.572, 0.648, 0.598], "by_temperature_w_per_m_k": {"100 K": 0.345, "150 K": 0.449, "200 K": 0.519, "250 K": 0.569, "300 K": 0.606, "400 K": 0.654, "500 K": 0.683, "600 K": 0.7}}, "dielectric_response": {"method": "Perturbation theory in r²SCAN+rVV10 by our DFT code, on a shifted 2×2×2 mesh, with the ions' part from the harmonic modes at Γ. One soft mode can dominate that part in a cell.", "known_error": "These weren't themselves checked against measurements. In 356 oxide cells both constants were a median 2% above those of a method in VASP, whose static constant erred by about 25% against measured oxides. That one was 1.6 to 1.8 times too high for five of nine films with much La or Zr, and only 0.4 to 0.6 of the four highest measured constants, those of Nb₂O₅, SrTa₂O₆, LaLuO₃ and a bismuth borate.", "electronic_dielectric_constant": 4.13, "static_dielectric_constant": 17.8, "mean_born_charges_e": {"O": -2.45, "Ta": 6.22, "Te": 4.33}}, "run_times": ["r²SCAN+rVV10 relaxation, perturbation theory with a field and Allen–Feldman sums in our DFT code (103 atoms): 746 s on 16 vCPUs (AMD EPYC)."]}